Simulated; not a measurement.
{"formula": "K4NaCu3F12", "space_group": "Im-3m", "property": "electric field gradients and quadrupole couplings", "method": {"name": "r²SCAN", "program": "dft", "known_error": "In our tests on 74 crystals, none a known magnet or with a U, 83 quadrupole couplings lay typically 10% from the measured ones, but small ones can be far off, and in four salts with nearly degenerate d orbitals Fe's Mössbauer splittings were mostly 1.6 to 3 times too large."}, "notes": ["The gradients are for atoms at rest. Vzz is the tensor's principal value of largest size. A coupling is the size of eQVzz/h, for the isotope's tabulated quadrupole moment Q (Stone, IAEA, INDC(NDS)-0833, 2021). A site's number counts its element's sites in the structure's order.", "The remaining notes are on the crystal's structure and ground state.", "r²SCAN can choose the wrong magnetic order, or give one to a crystal that really has none."], "caution": "Some of these results are doubtful; see the notes after them.", "structure": {"cell": {"a": 8.104}, "sites": [["K", "8c", 0.25, 0.25, 0.25], ["Na", "2a", 0, 0, 0], ["Cu", "6b", 0, 0.5, 0.5], ["F", "12d", 0.25, 0, 0.5], ["F", "12e", 0.2707, 0, 0]], "relaxed_in": "r²SCAN", "starting_structure": "a calculated one from the Alexandria database"}, "values": {"sites": {"K": {"Vzz_1e21_V_per_m2": -0.24, "asymmetry": 0.93, "isotope": "39K", "quadrupole_coupling_size_MHz": 0.344, "highest_NQR_line_MHz": 0.195}, "Na": {"Vzz_1e21_V_per_m2": -0.55, "asymmetry": 0.0, "isotope": "23Na", "quadrupole_coupling_size_MHz": 1.38, "highest_NQR_line_MHz": 0.691}, "Cu": {"Vzz_1e21_V_per_m2": -14.4, "asymmetry": 0.7, "Vzz_axis": "along ⟨100⟩", "isotope": "63Cu", "quadrupole_coupling_size_MHz": 76.5, "highest_NQR_line_MHz": 41.3}, "F1": {"Vzz_1e21_V_per_m2": 14.0, "asymmetry": 0.0}, "F2": {"Vzz_1e21_V_per_m2": 10.5, "asymmetry": 0.0}}}, "ground_state": {"method": "r²SCAN", "program": "dft", "energy_above_hull_meV_per_atom": 0, "magnetic_order": "antiferromagnetic"}, "notes_on_the_results": {"notes": ["By Löwdin's projections, Cu's d orbitals hold 9.08 electrons, and dxy + dx²−y² − (dxz + dyz)/2 − dz² is −0.47, with z along the axis of Vzz. These counts move charge from anions to cations, so they compare only between sites with like neighbours, and to about 0.03 electron. A positive imbalance makes Vzz more positive, but uneven p orbitals, which aren't counted, often outweigh it.", "The gradients are those of the magnetic state, whose order, uneven filling of the orbitals or slight distortion can give a site a gradient or an asymmetry that the structure's symmetry forbids. Where it makes a site's atoms differ, the largest is given. Vzz runs from −14.4 to +3.7 at Cu and from +13.1 to +14.0 at F1. An NQR line leaves out the hyperfine field of that order, which would split it.", "Where the asymmetry is near 1, Vzz's sign and axis say little.", "The remaining notes are on the crystal's structure and ground state.", "In its magnetic order, a distortion strains the crystal by up to 1.0% and shifts atoms by up to 0.07 Å, which is averaged out in the structure that is given.", "Without a U, the gap in r²SCAN of a compound with moments on an open d shell can be several times too narrow."]}, "run_times": {"this_property": ["r²SCAN single point with electric field gradients (40 atoms, 256 k-points, spin-polarised): 28 s on 16 vCPUs (AMD EPYC).", "r²SCAN single point (40 atoms, 256 k-points, spin-polarised): 1.8 min on 16 vCPUs (Intel Xeon).", "Together these used 36 vCPU-minutes."]}}